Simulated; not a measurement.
{"material": "amorphous Nb₂Zr₂O₉ on monolayer WSe₂", "family": "amorphous insulators on monolayer channels", "design": {"channel": "WSe2", "host": "Zr", "guest": "Nb", "share": 0.5, "nitrogen": 0}, "what": "one cell of amorphous Nb₂Zr₂O₉", "formula": "Nb16Zr16O72", "method": "Quenched from the melt with the learned potential PET-MAD, which also gave the vibrations, and relaxed with its cell in r²SCAN (our DFT code). The gap with vibrations is from one snapshot, so its difference from the gap at rest is noisy. A gap is at Γ. It passes over one filled level for every 20 anions, and up to as many empty ones that are spread over fewer than ten atoms. The number of empty levels that are passed over is 0 in r²SCAN, 0 in HSE06, and in dielectric-dependent PBE0 0 at rest and 1 in the snapshot. So those four gaps may not all end on the same level. With no empty level passed over in each, and the same filled ones, the gaps would be 3.63, 4.68, 5.30 and 4.92 eV. Our DFT code is version 0.2.0, and VASP is version 6.6.1, in our patched build r10. PET-MAD gives forces in two ways, as the gradient of its energy and by a quicker direct prediction, which needn't agree with it. This cell was quenched with the gradient, and the glasses in the method's own check against measurements with the direct forces. The optical permittivity is from r²SCAN in VASP.", "check_against_measurements": {"summary": "This method failed its check, against 20 barriers for holes by photoemission on MoS₂ and WS₂ of one or more layers. A change of insulator was 1.31 eV off (root mean square), where 0.5 was allowed and predicting no change gives 1.28. The values were 1.0 eV off, and the worst, one each of TiO₂ and ZnO, 2.5 eV. Three changes of channel on silica were 0.95 eV off, against 0.57. Six conduction edges by internal photoemission were from 0.4 eV too low to 1.4 eV too high. These figures are from before hydrogen was tethered to the anions in the melt. The channel's gap, which the barrier for electrons subtracts, is unchecked, as are the density, the permittivity and the bonds.", "properties": {}}, "caveats": ["By our own rule, a cell is partly crystallised if its cations' strongest Bragg peak is over half a perfect crystal's. Glassy ones have 0.15 to 0.4 of it, and some lie between.", "The hybrid's gaps of these glasses can miss those of real films by about 2 eV either way. Silica's is 9.9 eV against a measured 8.9 (Afanas'ev and Stesmans, 2000)."], "quench_ps": 14.1, "partly_crystallised": false, "density_g_cm3": 4.382, "optical_permittivity_zz": 4.278, "gap_ev": {"r2scan": 3.634, "hse06": 4.684, "dielectric_dependent_pbe0": 5.304, "dielectric_dependent_pbe0_with_vibrations": 5.27}, "cations": {"Nb": {"anions_around": 5.5, "median_bond_angstrom": 1.953}, "Zr": {"anions_around": 6.562, "median_bond_angstrom": 2.105}}, "largest_force_left_ev_angstrom": 0.022, "structure_from_learned_potential": {"lattice_angstrom": [[11.592, 0.0, 0.0], [0.0, 11.592, 0.0], [0.0, 0.0, 11.592]], "sites_fractional": [["O", 0.923, 0.4092, 0.4791], ["Nb", 0.7761, 0.4454, 0.5461], ["Zr", 0.3566, 0.6297, 0.3074], ["Nb", 0.5066, 0.6102, 0.9914], ["O", 0.1359, 0.2027, 0.1893], ["O", 0.0971, 0.9431, 0.2489], ["O", 0.9207, 0.0793, 0.2269], ["Nb", 0.4828, 0.2984, 0.2185], ["Nb", 0.3431, 0.1531, 0.4751], ["O", 0.0515, 0.4721, 0.1077], ["O", 0.2311, 0.6693, 0.7199], ["O", 0.1387, 0.669, 0.9684], ["Nb", 0.0634, 0.1062, 0.2905], ["Zr", 0.9207, 0.4627, 0.3002], ["O", 0.6507, 0.7129, 0.9734], ["O", 0.4419, 0.6835, 0.5999], ["O", 0.6294, 0.7437, 0.6949], ["O", 0.3299, 0.3104, 0.1529], ["Zr", 0.6241, 0.5368, 0.2545], ["O", 0.7238, 0.2896, 0.9563], ["Zr", 0.8091, 0.7486, 0.7012], ["Nb", 0.5929, 0.6591, 0.5404], ["O", 0.8305, 0.4313, 0.707], ["O", 0.0054, 0.6047, 0.2939], ["O", 0.2528, 0.7107, 0.4416], ["O", 0.8466, 0.8523, 0.5791], ["O", 0.8789, 0.3284, 0.1681], ["O", 0.6474, 0.3398, 0.1972], ["O", 0.5068, 0.5835, 0.8301], ["Nb", 0.684, 0.8987, 0.9484], ["O", 0.4112, 0.7466, 0.9463], ["O", 0.5125, 0.3358, 0.8311], ["Zr", 0.4018, 0.9278, 0.9788], ["O", 0.3627, 0.8909, 0.7403], ["O", 0.2308, 0.7406, 0.2115], ["O", 0.1041, 0.103, 0.8312], ["O", 0.4814, 0.052, 0.5391], ["Nb", 0.0879, 0.9551, 0.8917], ["O", 0.4715, 0.273, 0.586], ["O", 0.288, 0.1149, 0.6237], ["O", 0.5502, 0.8912, 0.8515], ["O", 0.6925, 0.0572, 0.9563], ["Zr", 0.4659, 0.7488, 0.7671], ["O", 0.4311, 0.0832, 0.8911], ["O", 0.1317, 0.5072, 0.5415], ["O", 0.7409, 0.4847, 0.3845], ["Nb", 0.7648, 0.3833, 0.0779], ["O", 0.0545, 0.8285, 0.7941], ["O", 0.0416, 0.1725, 0.4326], ["Nb", 0.1037, 0.665, 0.8166], ["O", 0.5493, 0.9005, 0.0768], ["O", 0.1897, 0.3299, 0.9992], ["Zr", 0.1015, 0.6396, 0.1523], ["O", 0.8019, 0.5293, 0.1819], ["O", 0.2581, 0.2849, 0.4578], ["O", 0.2402, 0.5184, 0.2134], ["O", 0.8825, 0.8704, 0.3376], ["O", 0.2266, 0.9186, 0.9518], ["O", 0.989, 0.9656, 0.0131], ["Nb", 0.92, 0.4615, 0.8361], ["O", 0.0805, 0.2943, 0.665], ["O", 0.494, 0.2469, 0.0437], ["O", 0.5921, 0.4906, 0.6008], ["O", 0.7754, 0.8613, 0.0902], ["O", 0.0821, 0.491, 0.8156], ["Zr", 0.0934, 0.3352, 0.503], ["Zr", 0.417, 0.0451, 0.7135], ["Zr", 0.5923, 0.1872, 0.9006], ["Zr", 0.9269, 0.9102, 0.171], ["O", 0.709, 0.3014, 0.5487], ["O", 0.8333, 0.5148, 0.9676], ["Nb", 0.7666, 0.9104, 0.4381], ["O", 0.3882, 0.4815, 0.9911], ["O", 0.7636, 0.6157, 0.5776], ["Nb", 0.2633, 0.5946, 0.5524], ["O", 0.9603, 0.3177, 0.8882], ["Nb", 0.1633, 0.3751, 0.1716], ["O", 0.537, 0.6224, 0.3875], ["O", 0.9306, 0.6407, 0.7806], ["O", 0.348, 0.5159, 0.4436], ["Nb", 0.3573, 0.3287, 0.9705], ["O", 0.7499, 0.058, 0.504], ["O", 0.3459, 0.9727, 0.1395], ["Zr", 0.6229, 0.1535, 0.5648], ["O", 0.2617, 0.0509, 0.3788], ["O", 0.6508, 0.7945, 0.4689], ["O", 0.2998, 0.2854, 0.8242], ["O", 0.4674, 0.4473, 0.2696], ["O", 0.342, 0.4728, 0.6707], ["O", 0.0774, 0.3755, 0.3151], ["Zr", 0.123, 0.2751, 0.826], ["O", 0.5944, 0.1219, 0.731], ["O", 0.4677, 0.2021, 0.3443], ["O", 0.9539, 0.7355, 0.1095], ["Zr", 0.2752, 0.9027, 0.2696], ["Zr", 0.7893, 0.6735, 0.077], ["Nb", 0.4768, 0.4021, 0.683], ["O", 0.4753, 0.6521, 0.1628], ["O", 0.795, 0.8528, 0.8417], ["O", 0.6239, 0.512, 0.0658], ["O", 0.4206, 0.8171, 0.3188], ["O", 0.6896, 0.7017, 0.2218], ["O", 0.66, 0.9498, 0.313], ["Zr", 0.571, 0.8313, 0.2334]]}, "structure_after_r2scan": {"lattice_angstrom": [[11.678, -0.102, -0.103], [-0.102, 11.74, -0.169], [-0.103, -0.169, 11.33]], "sites_fractional": [["O", 0.9203, 0.4102, 0.4764], ["Nb", 0.7727, 0.4425, 0.5425], ["Zr", 0.3573, 0.6319, 0.3071], ["Nb", 0.5055, 0.6093, 0.9889], ["O", 0.1391, 0.2079, 0.1883], ["O", 0.1005, 0.9397, 0.2568], ["O", 0.9348, 0.0769, 0.2215], ["Nb", 0.4832, 0.3, 0.2192], ["Nb", 0.3409, 0.1654, 0.4758], ["O", 0.0452, 0.4731, 0.1111], ["O", 0.2389, 0.6701, 0.7253], ["O", 0.1365, 0.6789, 0.9713], ["Nb", 0.0764, 0.1075, 0.2919], ["Zr", 0.9237, 0.4669, 0.2983], ["O", 0.6477, 0.7116, 0.9723], ["O", 0.4487, 0.6697, 0.597], ["O", 0.6329, 0.7477, 0.6904], ["O", 0.3292, 0.3129, 0.1511], ["Zr", 0.6238, 0.5377, 0.2507], ["O", 0.7204, 0.2918, 0.9457], ["Zr", 0.8157, 0.7478, 0.7097], ["Nb", 0.6017, 0.6553, 0.5399], ["O", 0.828, 0.4243, 0.7041], ["O", 0.0093, 0.608, 0.302], ["O", 0.257, 0.713, 0.4478], ["O", 0.8501, 0.8527, 0.589], ["O", 0.8737, 0.3304, 0.1663], ["O", 0.6451, 0.3437, 0.1944], ["O", 0.5062, 0.5777, 0.8208], ["Nb", 0.6821, 0.9004, 0.9596], ["O", 0.4119, 0.7438, 0.9413], ["O", 0.4983, 0.3325, 0.8348], ["Zr", 0.405, 0.9228, 0.9837], ["O", 0.3786, 0.884, 0.7083], ["O", 0.2311, 0.7394, 0.2155], ["O", 0.0821, 0.0949, 0.8266], ["O", 0.4751, 0.0577, 0.5305], ["Nb", 0.0888, 0.947, 0.8816], ["O", 0.4698, 0.2789, 0.589], ["O", 0.2862, 0.1161, 0.6215], ["O", 0.5507, 0.8873, 0.8569], ["O", 0.6859, 0.0581, 0.9648], ["Zr", 0.4687, 0.7481, 0.7627], ["O", 0.4362, 0.0717, 0.8915], ["O", 0.1306, 0.5132, 0.546], ["O", 0.7391, 0.4953, 0.3842], ["Nb", 0.7621, 0.3852, 0.074], ["O", 0.0476, 0.8195, 0.7825], ["O", 0.0437, 0.1781, 0.4323], ["Nb", 0.1062, 0.662, 0.8155], ["O", 0.5512, 0.8956, 0.0897], ["O", 0.1858, 0.339, 0.9959], ["Zr", 0.0986, 0.6386, 0.1553], ["O", 0.802, 0.5307, 0.1802], ["O", 0.2559, 0.2934, 0.4632], ["O", 0.2405, 0.5202, 0.21], ["O", 0.885, 0.881, 0.3463], ["O", 0.2381, 0.9234, 0.9181], ["O", 0.0078, 0.9469, 0.0161], ["Nb", 0.9217, 0.4611, 0.835], ["O", 0.0743, 0.2998, 0.6678], ["O", 0.4901, 0.2465, 0.0435], ["O", 0.5955, 0.4894, 0.5977], ["O", 0.7783, 0.8608, 0.0977], ["O", 0.0829, 0.4958, 0.8177], ["Zr", 0.092, 0.3434, 0.5043], ["Zr", 0.4149, 0.043, 0.7079], ["Zr", 0.5888, 0.1839, 0.9009], ["Zr", 0.934, 0.9075, 0.1764], ["O", 0.7015, 0.3019, 0.5241], ["O", 0.8313, 0.5145, 0.964], ["Nb", 0.7715, 0.9133, 0.4511], ["O", 0.3866, 0.4808, 0.9848], ["O", 0.767, 0.6149, 0.5834], ["Nb", 0.2661, 0.597, 0.5543], ["O", 0.9599, 0.3216, 0.8915], ["Nb", 0.1631, 0.3775, 0.1694], ["O", 0.5359, 0.6258, 0.3839], ["O", 0.9306, 0.6349, 0.784], ["O", 0.3439, 0.518, 0.4389], ["Nb", 0.3559, 0.3279, 0.9684], ["O", 0.7485, 0.0562, 0.5282], ["O", 0.3373, 0.9653, 0.1397], ["Zr", 0.6173, 0.1558, 0.5558], ["O", 0.2578, 0.0629, 0.3711], ["O", 0.6588, 0.7901, 0.459], ["O", 0.2903, 0.2596, 0.8298], ["O", 0.4694, 0.4474, 0.27], ["O", 0.3382, 0.4664, 0.6714], ["O", 0.0778, 0.3808, 0.3156], ["Zr", 0.1152, 0.2626, 0.8283], ["O", 0.5882, 0.128, 0.727], ["O", 0.4684, 0.2084, 0.3492], ["O", 0.9517, 0.7311, 0.1151], ["Zr", 0.2752, 0.9002, 0.2773], ["Zr", 0.7877, 0.6723, 0.0755], ["Nb", 0.4766, 0.4107, 0.6881], ["O", 0.4729, 0.6467, 0.1587], ["O", 0.7939, 0.8506, 0.8539], ["O", 0.624, 0.5127, 0.0595], ["O", 0.4223, 0.8183, 0.3227], ["O", 0.689, 0.7004, 0.2214], ["O", 0.6629, 0.9591, 0.3252], ["Zr", 0.5786, 0.8309, 0.253]]}, "run_times": ["r²SCAN and HSE06 on the channel in our DFT code, 2 runs (3 to 12 atoms): 24 to 45 s each on 16 vCPUs (AMD EPYC, Intel Xeon).", "melt and quench of the film with PET-MAD, 16 runs (129 atoms): 1,500 to 3,827 s each on 4 vCPUs (AMD EPYC, Intel Xeon).", "relaxation of the sheet on the film with PET-MAD and D3, 16 runs (165 atoms): 243 to 749 s each on 4 vCPUs (AMD EPYC, Intel Xeon).", "r²SCAN+rVV10 relaxation of the stack in our DFT code, 16 runs (165 atoms): 70 to 288 s each on 16 vCPUs (AMD EPYC, Intel Xeon).", "melt, quench and vibrations of the glass with PET-MAD, on its energy's gradient, 6 runs (104 atoms): 2,337 to 2,603 s each on 4 vCPUs (Intel Xeon).", "r²SCAN relaxation of the glass in our DFT code, 6 runs (104 atoms): 203 to 690 s each on 16 vCPUs (AMD EPYC, Intel Xeon).", "levels of the glass in our DFT code, once with HSE06 and twice with dielectric-dependent PBE0, 6 runs (104 atoms): 228 to 450 s each on 16 vCPUs (AMD EPYC, Intel Xeon)."]}